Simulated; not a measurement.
{"formula": "Ba3Ca2Bi4", "space_group": "C2/m", "property": "plasma frequency and Fermi velocity", "method": {"name": "r²SCAN+rVV10", "program": "The DFT code and BoltzTraP2 26.3.1", "known_error": "In our tests on 28 metals, its plasma frequencies missed the measured ones by 13% in the median and were mostly too high, most of all in the magnets Fe and FeSn, at 1.7 and 2.6 times the measured."}, "notes": ["The sums over the Fermi surface are at 300 K, without spin–orbit coupling. The plasma frequency is Drude's, unscreened. All electrons are taken to have one mean free path λ, which isn't calculated. Correlations that make electrons heavier are left out."], "caution": "Some of these results are doubtful; see the notes after them.", "structure": {"cell": {"a": 18.268, "b": 5.332, "c": 7.804, "beta": 108.86}, "sites": [["Ba", "2a", 0, 0, 0], ["Ba", "4i", 0.1372, 0, 0.5707], ["Ca", "4i", 0.3304, 0, 0.9946], ["Bi", "4i", 0.2147, 0, 0.2169], ["Bi", "4i", 0.4974, 0, 0.6932]], "relaxed_in": "r²SCAN+rVV10", "starting_structure": "a calculated one from the Alexandria database"}, "values": {"plasma_frequency_eV": 1.05, "rms_fermi_velocity_1e5_m_per_s": 2.67, "resistivity_times_mean_free_path_1e-16_ohm_m2": 144, "lowest_plasma_frequency_eV": 0.38, "highest_plasma_frequency_eV": 1.55, "resistivity_times_mean_free_path_along_best_axis_1e-16_ohm_m2": 77.4, "resistivity_times_mean_free_path_along_worst_axis_1e-16_ohm_m2": 522}, "ground_state": {"method": "r²SCAN+rVV10", "program": "dft", "energy_above_hull_meV_per_atom": 70, "magnetic_order": "none"}, "notes_on_the_results": {"notes": ["The plasma frequency is 1.55 eV along c, 0.87 along b and 0.38 normal to the bc plane, with a root mean square of 1.05. On their own k-mesh, these sums have 0.24 states per eV and atom at the Fermi level.", "The resistivity times λ is 77.4 × 10⁻¹⁶ Ω m² at 2° from c, 166 along b and 522 at 2° from the normal to the bc plane, with a harmonic mean of 144.", "These figures aren't quite converged: between the two densest k-meshes that were used, the lowest, the middle and the highest plasma frequency differ by 0.00, 0.02 and 0.07 eV, and their root mean square by 4%.", "A check of the slopes at some points suggests that the interpolation makes the plasma frequency about 5% too low.", "In this method it has few carriers, whose number rests on a slight overlap of the bands, so these figures are only rough."]}, "run_times": {"this_property": ["r²SCAN+rVV10 single point with band energies, 15 runs (9 atoms, 135 k-points): from 13 s (bands at 70 k-points) to 1.7 min (bands at 2,638 k-points) on 16 vCPUs (AMD EPYC), summing to 12 min.", "BoltzTraP2, band interpolation and Boltzmann transport, 4 runs (9 atoms, 5 bands): from 4 s (70 irreducible k-points) to 8 s (1,234 irreducible k-points) on 4 vCPUs (AMD EPYC), summing to 20 s.", "BoltzTraP2, band interpolation and Boltzmann transport, 2 runs (9 atoms, 5 bands): 45 s (3,554 irreducible k-points) and 6.0 min (10,550 irreducible k-points) on 32 vCPUs (AMD EPYC).", "Together these used 6.7 vCPU-hours."]}}